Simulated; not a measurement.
{"formula": "CuP3O9", "space_group": "Cc", "property": "band gap and magnetic moments under pressure", "method": {"name": "r²SCAN, from cells of slightly less and more volume with the shape and atoms relaxed, at 0 K", "program": "dft", "known_error": "In our tests of r²SCAN on nine mostly stiff crystals without moments, the gap's dE/d ln V was on average 1.0 eV from the measured one and its dE/dP 7 meV per GPa, though a soft crystal's error per GPa can be many times that, and those tests say nothing of a magnet's slopes."}, "notes": ["The remaining notes are on the crystal's structure and ground state.", "r²SCAN can choose the wrong magnetic order, or give one to a crystal that really has none."], "caution": "Some of these results are doubtful; see the notes after them.", "values": {"gap_slope_with_pressure_meV_per_GPa": 32.2, "gap_slope_with_log_volume_eV": -2.17, "least_direct_gap_slope_with_log_volume_eV": null, "log_moment_slope_with_log_volume": 0.02, "hydrostatic_bulk_modulus_GPa": 67.6}, "structure": {"cell": {"a": 12.91, "b": 6.388, "c": 9.269, "beta": 126.81}, "sites": [["Cu", "4a", 0, 0.2398, 0], ["P", "4a", 0.1345, 0.1022, 0.8203], ["P", "4a", 0.2435, 0.4534, 0.7368], ["P", "4a", 0.3646, 0.086, 0.6791], ["O", "4a", 0.0211, 0.1115, 0.8257], ["O", "4a", 0.1211, 0.038, 0.1813], ["O", "4a", 0.1546, 0.4017, 0.0852], ["O", "4a", 0.1629, 0.3303, 0.7866], ["O", "4a", 0.2659, 0.0539, 0.01], ["O", "4a", 0.2802, 0.2855, 0.6477], ["O", "4a", 0.3584, 0.4602, 0.4103], ["O", "4a", 0.3975, 0.0235, 0.3444], ["O", "4a", 0.4754, 0.1461, 0.6769]], "relaxed_in": "r²SCAN", "starting_structure": "a calculated one from the Alexandria database"}, "ground_state": {"method": "r²SCAN", "program": "dft", "energy_above_hull_meV_per_atom": 20, "band_gap_eV": 1.14, "magnetic_order": "ferromagnetic", "kind_of_order_is_decided_in_this_method": false}, "notes_on_the_results": {"notes": ["With 2% less and more volume (steps of 0.02 in ln V), and the shape and atoms relaxed, in the same magnetic order, the pressure changes by +1.40 and −1.31 GPa, which is a bulk modulus of 67.6 GPa. Each 1% of volume changes a by 0.36%, b by 0.18% and c by 0.37%, and the angles too.", "The r²SCAN gap changes by +40 meV when squeezed and by −47 meV when stretched, so dE/d ln V is −2.17 eV and dE/dP is 32.2 meV per GPa.", "The least direct gap changes by +80 meV when squeezed and by −90 meV when stretched. Those make no single slope. The squeezed side alone gives a dE/d ln V of −4.02 eV and the stretched side −4.50, and neither counts as a result.", "The integral of the spin density's size, which is 0.17 μB per atom, changes by −0.05% when squeezed and by +0.05% when stretched, so d ln m/d ln V is 0.02. The net moment doesn't change.", "The remaining notes are on the crystal's structure and ground state.", "The magnetic order is undecided, since the lowest states are too close to rank with confidence.", "The gap depends on the order: in r²SCAN and on the same k-points, another state, with opposed spins and no net moment, has a gap that is 0.15 eV wider.", "Without a U, the gap in r²SCAN of a compound with moments on an open d shell can be several times too narrow."]}, "run_times": {"this_property": ["r²SCAN relaxation in a fixed cell, 7 runs (26 atoms, 144 k-points, spin-polarised): from 65 s (3 steps) to 1.8 min (6 steps) on 16 vCPUs, summing to 10 min.", "r²SCAN single point with band energies, 3 runs (26 atoms, 144 k-points, spin-polarised): from 42 s (bands at 43 k-points) to 53 s (bands at 52 k-points) on 16 vCPUs (AMD EPYC), summing to 2.4 min.", "Together these used 3.4 vCPU-hours."]}}